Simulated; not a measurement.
{"formula": "AgGaTeSe", "space_group": "Cc", "property": "point defect", "of": {"defect": "Se on Te's site"}, "method": {"name": "HSE06 supercell at one k-point, with the atoms held where r²SCAN+rVV10 left them after a search in PBEsol, and corrected for its size", "program": "VASP 6.6.1, with our DFT code for the band gap and the permittivities, and pydefect 0.10.1 for the correction", "known_error": "This sort of defect wasn't checked systematically, but donors' levels deeper than 0.1 eV were 0.3 eV from measured ones on average, and anion vacancies' 0.5 eV."}, "notes": ["Charges from +2 to −2 were calculated, in a supercell of 48 atoms whose images lie 11.2 Å apart. There, at one mean-value k-point, away from Γ, VASP relaxed 15 defect structures with PBEsol, and then, with r²SCAN+rVV10, the best at each charge that the defect held. A relaxation stops, often at its first step in the second functional, once it is predicted to gain under 4 meV more in the first or 8 meV in the second, and that gain is counted. One that runs out of steps may have up to 50 meV left. The size correction (after Kumagai and Oba) uses a static permittivity of 11.2 to 11.7 by axis.", "An electron that might trap itself beside it wasn't sought. Only the nearest neighbours are listed, so longer bonds may be left out.", "The remaining notes are on the crystal's structure and ground state.", "r²SCAN+rVV10 puts Cu's and Ag's filled d levels too high, so such a compound's gap is typically 0.6 to 1.1 eV too narrow, and can close."], "structure": {"cell": {"a": 8.706, "b": 8.704, "c": 7.113, "beta": 126.12}, "sites": [["Ag", "4a", 0, 0.135, 0], ["Ga", "4a", 0.0229, 0.3848, 0.4991], ["Te", "4a", 0.152, 0.1351, 0.7505], ["Se", "4a", 0.1268, 0.3899, 0.2485]], "relaxed_in": "r²SCAN+rVV10", "starting_structure": "a calculated one from the Open Quantum Materials Database"}, "values": {"host_band_gap_eV": 1.29, "stable_charges": [0], "transition_levels": []}, "ground_state": {"method": "r²SCAN+rVV10", "program": "our DFT code", "energy_above_hull_meV_per_atom": 12, "magnetic_order": "none"}, "notes_on_the_results": {"notes": ["VASP then ran HSE06 on one of the defect's structures and on the perfect cell, with the atoms held. Those are the states that were stable in r²SCAN or might become so, and the hybrid hasn't tested any other charge. The valence-band top is the perfect cell's highest level, moved by r²SCAN's step from its k-point to the true top, and the gap of 1.3 eV is HSE06's by our DFT code. These values leave out spin–orbit coupling, which narrows the ground state's gap by 0.09 eV.", "The defect is neutral at every Fermi level, with no level found in the gap. No positive state was found to be stable in the gap. No negative state was found to be stable in the gap.", "Counting from the valence-band top, the study from r²SCAN+rVV10's energies, in the same gap, has no level in the gap.", "At a charge of 0, it has 2 Ga at 2.46 Å and 2 Ag at 2.69 Å, where Te had 2 Ga at 2.61 Å and 2 Ag at 2.77 Å."]}, "run_times": {"this_property": ["Our DFT code, r²SCAN single point, 2 runs (8 atoms): 15 s (48 k-points) and 31 s (180 k-points) on 4 vCPUs (AMD EPYC).", "Our DFT code, r²SCAN single point with band energies (8 atoms, 5×5×5 k-mesh, bands at 171 k-points): 18 s on 16 vCPUs (AMD EPYC).", "Our DFT code, r²SCAN single point with band energies, 2 runs (8 atoms): 15 s (80 k-points, bands at 4 k-points) and 20 s (5×5×5 k-mesh, bands at 5 k-points) on 4 vCPUs (AMD EPYC).", "Our DFT code, HSE06 single point with band energies (8 atoms, 75 k-points, bands at 1 k-point): 1.8 min on 16 vCPUs (AMD EPYC).", "Our DFT code, HSE06 single point (8 atoms, 75 k-points): 94 s on 16 vCPUs (AMD EPYC).", "Our DFT code, r²SCAN DFPT Γ-point phonons, permittivity and Born charges with their ground state (8 atoms, 5×5×5 k-mesh, 294-point k-mesh for the density and further k-points of its own for the field's response): 3.2 min on 16 vCPUs (AMD EPYC).", "pydefect, finite-size charge corrections, 13 runs: 2 s each on 4 vCPUs, summing to 26 s.", "Its runs, timed or not, include those on the perfect crystal, and the semilocal search for the defect's structures."]}}